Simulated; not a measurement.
{"formula": "NbMnRuSn", "space_group": "F-43m", "property": "a calculation that gave no result", "of": {"calculation": "a search for hops in a learned potential", "settings": {"ion": "Mn", "by": "vacancy"}}, "method": {"name": "a search for hops in a learned potential, for the crystal as relaxed in r²SCAN", "program": "UPET 0.3.1, and the DFT code"}, "notes": ["The remaining notes are on the crystal's structure and ground state.", "r²SCAN can give a metal moments that are too large, or that the real one lacks, and can choose the wrong order."], "caution": "The crystal's structure or ground state is in some doubt; see the notes after the results.", "structure": {"cell": {"a": 6.374}, "sites": [["Nb", "4a", 0, 0, 0], ["Mn", "4c", 0.25, 0.25, 0.25], ["Ru", "4d", 0.75, 0.75, 0.75], ["Sn", "4b", 0.5, 0.5, 0.5]], "relaxed_in": "r²SCAN", "starting_structure": "a calculated one from the Open Quantum Materials Database"}, "ground_state": {"method": "r²SCAN", "program": "dft", "energy_above_hull_meV_per_atom": 83, "magnetic_order": "antiferromagnetic"}, "notes_on_the_results": {"notes": ["No barrier is given for Mn by vacancies, since the lowest path that was found between Mn's own sites needs a hop of 4.51 Å, while Nb's lie 2.76 Å from them, so that a cycle of jumps through those, which isn't tried, may be lower. So DFT had no sound path to calculate. The search ran in the learned potential PET-OMat, in a supercell of 64 atoms that repeats every 11.0 Å, with the crystal's lattice held. The vacancy and its saddles were then relaxed again in a cell of 256 atoms (18.0 Å), whose energies are given. Energies are counted from the vacancy's lowest form. The hops are one of 4.51 Å along ⟨110⟩, with its saddle at 4.69 eV; one of 6.37 Å along ⟨100⟩, at 4.77 eV. As the potential relaxes them, without DFT, the hops that it followed to a saddle cross the crystal in all three directions at 4.69 eV, which fails a check and may be far off. That figure doesn't count as a value. Every barrier, place, length and energy here, but the perfect crystal's, comes from structures that the learned potential relaxed and DFT didn't. Within one search, any second potential only recalculates the energies, with no atom moved, and its figures aren't given here.", "The remaining notes are on the crystal's structure and ground state.", "In its magnetic order, a distortion strains the crystal by up to 0.4%, which is averaged out in the structure that is given."]}, "run_times": {"this_calculation": ["The learned potential PET-OMat, relaxations and nudged elastic bands for a vacancy's hops, then single points of the smaller cell in MACE-MPA-0 (63 atoms, at least 2 paths, minima and saddles relaxed again with 255 atoms): 47 min on 16 vCPUs (AMD EPYC)."]}}